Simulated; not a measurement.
{"formula": "BaBe2Si2O7", "space_group": "Pmn2_1", "property": "effective masses", "method": {"name": "r²SCAN without spin–orbit coupling or phonons, as the bare bands' conductivity masses, averaged over each edge's carriers at 300 K", "program": "The DFT code and BoltzTraP2 26.3.1", "known_error": "We have no test on bands as narrow as its holes', whose masses depend strongly on the functional, and whose real carriers often hop as small polarons, while in our tests the electrons' masses of 12 semiconductors were 8% off HSE06's."}, "notes": ["A carrier's mass is the harmonic mean over directions.", "The distance to the next band is the least at one k-point, among the states within 0.1 eV of the edge.", "Coordinates of k are in the reciprocal axes of the conventional cell.", "The remaining notes are on the crystal's structure and ground state.", "The gap in r²SCAN is typically 20 to 30% too narrow, by our tests."], "structure": {"cell": {"a": 11.648, "b": 4.918, "c": 4.675}, "sites": [["Ba", "2a", 0, 0.2027, 0], ["Be", "4b", 0.2491, 0.8308, 0.007], ["Si", "4b", 0.1285, 0.675, 0.5209], ["O", "2a", 0, 0.7751, 0.4093], ["O", "4b", 0.133, 0.7302, 0.8603], ["O", "4b", 0.1394, 0.3553, 0.4522], ["O", "4b", 0.2231, 0.8663, 0.3579]], "relaxed_in": "r²SCAN", "starting_structure": "a measured one from the Crystallography Open Database"}, "values": {"electron_mass_mₑ": 0.46, "electron_masses_by_direction_mₑ": {"along a": 0.44, "along c": 0.47, "along b": 0.48}, "electron_density_of_states_mass_mₑ": 0.45, "effective_density_of_conduction_states_at_300_K_per_cm3": 7.7e+18, "conduction_bottom_at": "Γ", "distance_to_the_next_conduction_band_eV": 0.74, "hole_mass_mₑ": 6.2, "hole_masses_by_direction_mₑ": {"along c": 3.6, "along a": 6.9, "along b": 17}, "hole_density_of_states_mass_mₑ": 11, "effective_density_of_valence_states_at_300_K_per_cm3": 9.1e+20, "valence_top_at": "zone-boundary point k = (0.5, 0.5, 0.5)", "distance_to_the_next_valence_band_eV": 0.0}, "ground_state": {"method": "r²SCAN", "program": "dft", "energy_above_hull_meV_per_atom": 0, "magnetic_order": "none"}, "notes_on_the_results": {"notes": ["Two bands meet at the valence top."]}, "run_times": {"this_property": ["r²SCAN single point with band energies, 5 runs (24 atoms, 32 k-points): from 16 s (bands at 48 k-points) to 30 s (bands at 267 k-points) on 16 vCPUs (AMD EPYC), summing to 1.9 min.", "r²SCAN single point with band energies, 2 runs (24 atoms, 32 k-points): 10 s (bands at 1 k-point) and 25 s (bands at 27 k-points) on 4 vCPUs (AMD EPYC).", "BoltzTraP2, band interpolation and Boltzmann transport (24 atoms, 6 bands, 550 irreducible k-points): 13 s on 4 vCPUs (AMD EPYC).", "Together these used 34 vCPU-minutes."]}}